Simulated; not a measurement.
{"formula": "Zn2FeIrO6", "space_group": "P2_1/c", "property": "Mössbauer parameters", "of": {"nucleus": "193Ir"}, "method": {"name": "r²SCAN", "program": "dft", "known_error": "These runs use the DFT code's usual PAW data, as the ground state did."}, "notes": ["The hyperfine field rests on the calculated magnetic order, leaves out its orbital and dipolar parts, which can be as large, and isn't given as a value. It has hardly been tested at this nucleus, and may be several times off.", "Spin–orbit coupling is left out, which can move the gradients at and beside Ir. In our tests it moved some heavy elements' by next to nothing, and Bi's in Bi₂Se₃ by over half.", "The gradients are those of the magnetic state, whose order, uneven filling of the orbitals or slight distortion can give a site a gradient or an asymmetry that the structure's symmetry forbids.", "The gradient at Ir depends on how its open d shell is filled, which spin–orbit coupling, left out here, can change. In our tests on four salts of Fe with nearly degenerate d orbitals, the splittings were mostly 1.6 to 3 times too large.", "Where the asymmetry is near 1, the signs and Vzz's axis say little.", "The remaining notes are on the crystal's structure and ground state.", "The magnetic orders were compared without spin–orbit coupling, which is strong on Ir, and can change which is lowest.", "r²SCAN+U can choose the wrong magnetic order, or give one to a crystal that really has none."], "caution": "The crystal's structure or ground state is in some doubt; see the notes after the results.", "values": {"sites": {"Ir": {"isomer_shift_mm_per_s": -0.21, "quadrupole_splitting_mm_per_s": -2.28, "Vzz_1e21_V_per_m2": -12.9, "asymmetry": 0.96, "Vzz_axis": "at 63° to its shortest bond (to O)", "contact_hyperfine_field_T": null}}}, "structure": {"cell": {"a": 5.152, "b": 5.153, "c": 9.162, "beta": 123.7}, "sites": [["Zn", "4e", 0.2536, 0.0331, 0.7454], ["Fe", "2a", 0, 0, 0], ["Ir", "2d", 0.5, 0, 0.5], ["O", "4e", 0.1091, 0.1768, 0.4347], ["O", "4e", 0.2678, 0.6819, 0.4327], ["O", "4e", 0.3737, 0.0866, 0.2551]], "relaxed_in": "r²SCAN+U (U = 2.5 eV on Fe)", "starting_structure": "a calculated one from the Alexandria database"}, "ground_state": {"method": "r²SCAN+U", "program": "dft", "energy_above_hull_meV_per_atom": 89, "magnetic_order": "ferrimagnetic"}, "notes_on_the_results": {"notes": ["The parameters are for atoms at rest. Velocities are for the γ ray of 73 keV. They are calculated without the U, on the structure and in the magnetic order that r²SCAN+U gave. The splitting has the sign of eQVzz, for the ground level's tabulated quadrupole moment Q of +751 mb (Stone, IAEA, INDC(NDS)-0833, 2021).", "At Ir the calculation gives a contact hyperfine field of +74.6 T, counted as positive along the crystal's net spin moment.", "By Löwdin's projections in the DFT code, Ir's d orbitals hold 6.79 electrons, and dxy + dx²−y² − (dxz + dyz)/2 − dz² is −0.27, with z along the axis of Vzz. These counts move charge from anions to cations, so they compare only between sites with like neighbours, and to about 0.03 electron. A positive imbalance makes Vzz more positive, but uneven p orbitals, which aren't counted, often outweigh it.", "The isomer shift is against Ir metal, from the density at the nucleus by a straight line that is fitted to the measured shifts of 7 sites. So few sites make the known error itself unsure, and five of them are complex ions, which we calculated in salts of our own choice.", "The remaining notes are on the crystal's structure and ground state.", "The electrons with a U may settle in several states, and this is the lowest that a search found in this cell.", "The crystal comes out as a metal with its U, which suits insulators: a U favours moments, and an order of charges or orbitals that would open a gap can be missed.", "We don't give the band gap with spin–orbit coupling, which is in doubt."]}, "run_times": {"this_property": ["r²SCAN single point with electric field gradients (20 atoms, 972 k-points, spin-polarised): 1.9 min on 16 vCPUs (Intel Xeon).", "r²SCAN single point with electric field gradients on a coarser k-mesh as a check (20 atoms, 480 k-points, spin-polarised): 71 s on 16 vCPUs (Intel Xeon).", "r²SCAN single point (20 atoms, 48 k-points, spin-polarised): 34 s on 4 vCPUs (AMD EPYC).", "r²SCAN single point, 2 runs (20 atoms, 480 k-points, spin-polarised): 76 to 84 s each on 16 vCPUs (AMD EPYC).", "Together these used 94 vCPU-minutes."]}}